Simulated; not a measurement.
{"fragment": "Mo(HI)NI2", "formula": "MoHNI3", "face": "β-Mo₂N(001)", "about": "Part of a network of reactions for the thermal atomic layer deposition of Mo2N on itself. The slab was cut from the crystal at rev-vdW-DF2's lattice (a = 4.244, c = 7.987 Å), and is 10.3 Å thick, with its lowest 67% of atoms held and Mo and N outermost. In rev-vdW-DF2 it had the lowest surface energy of 12 endings with the film's own formula, of 8 low-index faces that aren't polar, each in its smallest cell. In rev-vdW-DF2's tests of this slab with Cl, CO and an adatom, a finer k-mesh than the energies' moved an energy of adsorption by up to 0.03 eV (1.3%), a wider cell (where the site was the same) by 0.01 eV (0.4%), and more held layers by 0.01 eV (0.6%), where the percentages are of those energies' mean size. In rev-vdW-DF2 3.5% of the bulk crystal's phonon modes are imaginary, down to 125i cm⁻¹, so it may distort, though this slab didn't. By that functional's static energies this ending would take up more N wherever the film is stable, so a lone fragment here binds to a face that would probably be partly covered. Vibrations are taken on a rigid slab, so by the reduced mass the stretch of a bond to one of its N, other than H's, can be a quarter or more too low. The film is taken to be this form of the crystal, though it may grow in another, or be amorphous.", "method": "Plane-wave PAW DFT. rev-vdW-DF2 made the structures and vibrations, from starts that learned potentials proposed, and r²SCAN+rVV10, optB88-vdW and RPBE are single points on those structures. optB88-vdW is close kin to rev-vdW-DF2, so their agreement shows little, and RPBE has no dispersion, so it binds large fragments too weakly. A star marks what is adsorbed. Each fragment is alone in its cell on a clean face, where a film that grows is crowded and rough. Energies are electronic, with no zero-point energy unless they say so. The slab is Mo72N36, with its lowest 72 atoms held, in a cell of 1.08 nm² by 27.5 Å, with a dipole correction. Its k-mesh is 2×2 shifted for structures and 3×3 shifted for energies, which are extrapolated from a Gaussian smearing of 0.2 eV. Each energy had a search for lower electronic states. rev-vdW-DF2's also tested for a magnet, and the other methods have spin only where it found one. Free molecules and solids were relaxed in rev-vdW-DF2 too, in cells and meshes of their own, and each method has one cutoff for them and the slab. Atoms count as bonded within 1.22 times the sum of their covalent radii plus 0.1 Å, and hollows of different stacking aren't told apart. Wavenumbers are with the slab held still, so by the reduced mass the stretch of a bond to one of its atoms is too low, by up to about half where that atom is much the lighter.", "search": "The learned potential PET-MAD relaxed 112 starts, which were made by docking it at random sites. It then tried 96 changes to the lowest. Another learned potential relaxed 144 more starts. DFT relaxed 5 of the proposed structures.", "known_errors": ["Against 9 binding energies of H, O and small molecules on Ru, Rh and Ir, derived from measurements, the mean absolute error was 0.33 eV (29% of the mean size) in rev-vdW-DF2, 0.49 (43%) in r²SCAN+rVV10, 0.33 (29%) in optB88-vdW and 0.29 (25%) in RPBE. In rev-vdW-DF2, all of them were too strong. RPBE's error is mostly that of NH₃ and two alkanes, which it binds too weakly or not at all. In rev-vdW-DF2, 7 differences between them of over 0.2 eV (0.61 on average) were 25% off, and 100% had the right sign. So rev-vdW-DF2 missed our pass mark (0.2 eV and 25%, with differences under 50% off and 85% right in sign). Trends between faces are barely tested. No measured case had a halogen, a precursor or a large ligand, or was on Mo or a compound.", "In all 26 whole reactions that were checked against tabulated enthalpies (of metal halides, carbonyls and RuO₄), all four methods put the way from the gaseous precursor to the film too far uphill, by a mean 1.6 to 1.9 eV a molecule (47% to 57% of the mean size). Their spread doesn't show this error, and how it's shared among the steps is unknown.", "A random 75 early fragments were searched again, about three times as hard and from another seed. In rev-vdW-DF2 that found a state over 0.1 eV lower (3% of a mean formation energy) in 6 of them, by at most 0.8 eV. The larger ones among them had had about 50 to 65 starts on PET-MAD, where later ones have 112."], "first_starts_that_became_something_else_on_PET-MAD": {"MoNI2* + H* + I*": 35, "MoNI3* + H*": 33, "MoNI* + H* + 2 I*": 11, "Mo(HI)NI* + I*": 10, "others": 14}, "formation_energy_eV": {"reaction": "Mo(solid) + 3 HI(g) + NH3(g) → Mo(HI)NI2* + 2.5 H2(g)", "rev-vdW-DF2": -4.13, "r²SCAN+rVV10": -4.44, "optB88-vdW": -4.4, "RPBE": -1.82, "range": "2.62 eV, 71% of their mean size (0.31 eV without RPBE)", "signs": "agree"}, "in_rev-vdW-DF2": {"bonded": "Mo to 3 Mo; I to 2 Mo (×2); I to 1 Mo; N to 2 Mo", "bonds_to_the_slab_Å": {"Mo1–Mo(s)": [2.37, 2.85, 3.23], "I2–Mo(s)": [2.9, 3.35], "I4–Mo(s)": [2.9], "I5–Mo(s)": [2.87, 3.03], "N6–Mo(s)": [1.93, 2.25]}, "own_bonds_Å": {"Mo1–I2": 3.16, "I2–H3": 1.75, "Mo1–I4": 2.76, "Mo1–I5": 3.04, "Mo1–N6": 1.85}, "bader_charge_e": -1.26, "bader_charges_e": {"Mo1": 0.85, "I2": -0.04, "H3": -0.13, "I4": -0.42, "I5": -0.41, "N6": -1.11}, "work_function_eV": {"clean": 4.15, "with_it": 4.12}, "d_band_centre_of_the_bonded_atoms_when_clean_eV": -0.3, "largest_move_of_a_slab_atom_Å": 0.35, "wavenumbers_cm-1": "28 40 43 51 58 68 84 94 108 144 163 207 301 317 405 418 732 1471", "poses_and_their_eV_above_it_on_the_structures_mesh": [["Mo to 3 Mo; I to 2 Mo (×2); I to 1 Mo; N to 2 Mo", 0.0], ["Mo to 4 Mo and 1 N; I to 2 Mo (×2); N to 2 Mo", 0.16], ["Mo to 4 Mo and 1 N; I to 3 Mo; I to 2 Mo; N to 2 Mo", 0.19]], "structure_Å": "Mo1 0.00 0.00 1.82; I2 -1.69 -2.61 2.38; H3 -1.04 -3.52 3.73; I4 -1.59 2.11 2.63; I5 2.21 -2.03 2.25; N6 1.29 1.16 1.17; Mo(s) -0.98 -0.65 -0.24; Mo(s) -1.00 2.31 -0.21; Mo(s) 1.98 -0.51 -0.17; Mo(s) -1.11 -3.68 -0.25; Mo(s) 2.00 -3.60 -0.34; Mo(s) 1.97 2.29 -0.24"}, "doubts": ["Some of these results are doubtful; see the notes after them."], "notes_on_the_results": {"doubts": ["In DFT 2 of its 5 starts didn't stay whole, and the lowest of those became MoNI* + H* + 2 I*, so this minimum may be a high and short-lived one, whose energy is no guide to how strongly the face binds it."]}, "run_times": ["a search for a fragment's poses with the learned potential PET-MAD (114 atoms): 1,174 s on 16 vCPUs (Intel Xeon).", "relaxations with a learned potential, and not DFT (114 atoms): 37 s on one shared H100.", "rev-vdW-DF2 relaxation of a slab, 6 runs (108 to 114 atoms): 56 to 1,068 s each on 16 vCPUs (AMD EPYC, Intel Xeon).", "rev-vdW-DF2 single point on a slab, with a search for lower electronic states, 3 runs (108 to 114 atoms): 31 to 1,487 s each on 16 vCPUs (AMD EPYC, Intel Xeon).", "r²SCAN+rVV10 single point on a slab, with a search for lower electronic states, 2 runs (108 to 114 atoms): 227 to 296 s each on 16 vCPUs (AMD EPYC, Intel Xeon).", "optB88-vdW single point on a slab, with a search for lower electronic states, 2 runs (108 to 114 atoms): 86 to 95 s each on 16 vCPUs (AMD EPYC, Intel Xeon).", "RPBE single point on a slab, with a search for lower electronic states, 2 runs (108 to 114 atoms): 122 to 226 s each on 16 vCPUs (Intel Xeon).", "rev-vdW-DF2 force constants of an adsorbate by finite differences in the DFT code (114 atoms): 1,037 s on 16 vCPUs (AMD EPYC)."]}